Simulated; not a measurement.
{"formula": "HfTi4Bi4", "space_group": "I4/m", "property": "magnetic ground state among collinear orders", "method": {"name": "r²SCAN", "program": "dft", "known_error": "On metals with no moment on V to Ni or in an f shell in our tests, it told rightly whether a magnet has a net moment or is an antiferromagnet in 4 of 7, gave moments to 7 of 18 that have no magnetic order, and made weak magnets' moments several times too large. Its competing phases and elements may have used any of our builds. Put on one zero, their energies agreed within 0.13 meV per atom in nine of ten, but about one magnetic run in fifty ended in another state."}, "notes": ["The moments are spins alone, and a site's is that within a sphere whose radius is about 0.4 of its atom's shortest bond.", "The values with spin–orbit coupling rest on a further run, with no atom moved and the spins started along c. All the others leave it out.", "The polarisation is averaged over about 0.1 eV.", "r²SCAN can give a metal moments that are too large, or that the real one lacks, and can choose the wrong order."], "caution": "Some of these results are doubtful; see the notes after them.", "values": {"magnetic_order": "ferromagnetic", "kind_of_order_is_decided_in_this_method": true, "net_moment_μB_per_formula_unit": 4.6, "magnetisation_T": 0.24, "site_moments_μB": {"Hf": 0.34, "Ti": 0.88, "Bi": -0.06}, "spin_polarisation_at_fermi_level_percent": 38, "with_spin_orbit": {"sizes_of_spin_moments_μB": {"Hf": 0.32, "Ti": 0.88}, "net_spin_moment_μB_per_formula_unit": 4.57}, "without_it_on_the_same_k_points": {"sizes_of_spin_moments_μB": {"Hf": 0.32, "Ti": 0.86}, "net_spin_moment_μB_per_formula_unit": 4.48}, "list_of_orders": [{"order": "parallel spins", "energy_meV_per_magnetic_atom": 0}, {"order": "spins opposed in all of the Ti–Ti pairs at 3.38 Å and half at 3.64 Å (no moment on Hf)", "energy_meV_per_magnetic_atom": 8.8}, {"order": "spins opposed in all of the Ti–Ti pairs at 3.38 Å and all at 3.64 Å (no moment on Hf)", "energy_meV_per_magnetic_atom": 34}]}, "structure": {"cell": {"a": 10.719, "c": 3.816}, "sites": [["Hf", "2a", 0, 0, 0], ["Ti", "8h", 0.3118, 0.381, 0], ["Bi", "8h", 0.0614, 0.283, 0]], "relaxed_in": "r²SCAN", "starting_structure": "a calculated one, made by putting other elements into a structure from the Materials Project or the Crystallography Open Database and relaxing it with the learned potential PET-OMat"}, "ground_state": {"method": "r²SCAN", "program": "dft", "energy_above_hull_meV_per_atom": 4}, "notes_on_the_results": {"notes": ["By their coarse meshes of k-points, the list's energies can be several meV off.", "This is the lowest state found from 11 collinear starts. The list's distances and energies, per Ti, are from rougher runs with fewer k-points, on the structure relaxed from parallel spins. With the two compared states relaxed and with the full k-points, the best other state lies 7.1 meV per Ti higher. The list leaves out further states, from +42 up."]}}